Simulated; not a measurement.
{"formula": "SrAgAu", "space_group": "Pnma", "property": "electric field gradients and quadrupole couplings", "method": {"name": "r²SCAN", "program": "dft", "known_error": "These runs use's own PAW data, which differ from the ground state's."}, "notes": ["The gradients are for atoms at rest. Vzz is the tensor's principal value of largest size. A coupling is the size of eQVzz/h, for the isotope's tabulated quadrupole moment Q (Stone, IAEA, INDC(NDS)-0833, 2021).", "Spin–orbit coupling is left out, which can move the gradients at and beside Au. In our tests it moved some heavy elements' by next to nothing, and Bi's in Bi₂Se₃ by over half."], "caution": "Some of these results are doubtful; see the notes after them.", "values": {"sites": {"Sr": {"Vzz_1e21_V_per_m2": -0.9, "asymmetry": 0.53, "isotope": "87Sr", "quadrupole_coupling_size_MHz": 6.67, "highest_NQR_line_MHz": 1.09}, "Ag": {"Vzz_1e21_V_per_m2": 5.26, "asymmetry": 0.26}, "Au": {"Vzz_1e21_V_per_m2": 17.3, "asymmetry": 0.33, "Vzz_axis": "at 83° to its shortest bond (to Ag)", "isotope": "197Au", "quadrupole_coupling_size_MHz": 229, "highest_NQR_line_MHz": 117}}}, "structure": {"cell": {"a": 7.578, "b": 4.76, "c": 8.28}, "sites": [["Sr", "4c", 0.0062, 0.25, 0.2054], ["Ag", "4c", 0.1823, 0.25, 0.5811], ["Au", "4c", 0.2854, 0.25, 0.9065]], "relaxed_in": "r²SCAN", "starting_structure": "a guess, made by putting other elements into another crystal's structure, and relaxing or resizing it with learned potentials"}, "ground_state": {"method": "r²SCAN", "program": "dft", "energy_above_hull_meV_per_atom": 0, "magnetic_order": "none"}, "notes_on_the_results": {"notes": ["At Au, a coarser mesh of k-points changes the gradient by 6%.", "By Löwdin's projections in the DFT code, Au's d orbitals hold 9.74 electrons, and dxy + dx²−y² − (dxz + dyz)/2 − dz² is 0.00, with z along the axis of Vzz. These counts move charge from anions to cations, so they compare only between sites with like neighbours, and to about 0.03 electron. A positive imbalance makes Vzz more positive, but uneven p orbitals, which aren't counted, often outweigh it.", "The gradient at Au is less sure than the known error says. Those of linear gold(I) were 11 to 38% too small, and those of square-planar gold(III) up to 1.9 mm/s off, most of all where the measured one is near zero.", "At Sr and Ag, a coarser mesh of k-points may change the gradient by up to a quarter, or by 0.04 × 10²¹ V/m² where it is small.", "The remaining notes are on the crystal's structure and ground state.", "Learned potentials relaxed some other structures of this formula and put them higher, and DFT didn't calculate them, so one may still be lower."]}, "run_times": {"this_property": ["r²SCAN single point with electric field gradients (12 atoms, 648 k-points): 2.6 min on 4 vCPUs (Intel Xeon).", "r²SCAN single point with electric field gradients on a coarser k-mesh as a check (12 atoms, 320 k-points): 80 s on 4 vCPUs (Intel Xeon).", "r²SCAN single point (12 atoms, 320 k-points): 18 s on 16 vCPUs (AMD EPYC).", "Together these used 21 vCPU-minutes."]}}